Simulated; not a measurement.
{"formula": "RbCaMn2I8", "space_group": "P-3", "property": "orbital make-up of the electronic states", "method": {"name": "r²SCAN+U+rVV10 (U = 1.7 eV on Mn), with Löwdin's projections of the states", "program": "our DFT code", "known_error": "In our tests on eleven compounds of Cr to Ni, VASP's U, which acts on other orbitals than our DFT code's, gave the d states 1 to 9 points more of the valence edge, in one made the lowest empty state another band's, and moved the d states' centre up by up to 0.4 eV and the anion's p down by up to 0.6 in the five where those were compared, while another choice of orbitals often changes a share by 10 to 60% of itself."}, "notes": ["Our DFT code projects the states on free atoms' orbitals, made orthogonal by Löwdin's method, and our own script averages over energy, so counts and shares are approximate.", "A shell's centre is the mean energy of the middle 80% of its filled states, over all its element's atoms, and its marks are the means around their 10% and 90% points. Its count includes its share of the bonds, so a formally empty shell has one too.", "Energies are from the Fermi level, and states are counted down to −12 eV, or −17 for Rb 4p and I 5p. A shell may have gaps between its marks, so its centre is a mean and needn't be a level. Weight in a distant band can pull a mark far out, and the centre too.", "The U lowers the filled states of the shell that it acts on and raises the empty ones, so these figures depend on its size.", "Densities of states are of both spins, and are converged to about 5%, except beside narrow peaks and in dips. Those at the Fermi level are averaged over about 0.1 eV, so beside a steep edge they take in its tail.", "The empty d shell of Rb isn't projected on, though those of Ca, Sr and Ba are. So the other atoms' figures take in part of that weight, and can read up to about a fifth higher than they would beside one of those three.", "The rest of the states lies in shells that aren't named, such as most elements' outer s, or in no orbital, as between the atoms. Most metals' empty p shells aren't projected on, so their neighbours' counts and shares take in part of that weight.", "The empty d shell of Ca is projected on for the shares, and not for the counts.", "The d shell of Ca is wide enough to take in part of the neighbours' states, so its weight at the Fermi level can be too high.", "These states are calculated without spin–orbit coupling, which would split I 5p and Rb 4p.", "The remaining notes are on the crystal's structure and ground state.", "r²SCAN+U+rVV10 can choose the wrong magnetic order, or give one to a crystal that really has none."], "caution": "The crystal's structure or ground state is in some doubt; see the notes after the results.", "values": {"filled_shells": {"Rb 4p": {"electrons_per_atom": 6.0, "centre_eV": -10.45, "lower_mark_eV": -10.5, "upper_mark_eV": -10.4}, "Mn 3d": {"electrons_per_atom": 5.3, "centre_eV": -3.66, "lower_mark_eV": -4.0, "upper_mark_eV": -1.4}, "I 5p": {"electrons_per_atom": 5.5, "centre_eV": -1.46, "lower_mark_eV": -3.0, "upper_mark_eV": -0.4}}, "states_at_the_fermi_level_per_eV_per_atom": 0.62, "mean_states_per_eV_per_atom_in_ranges_from_the_fermi_level": {"−1.5 to 0 eV": 1.44, "−0.3 to 0 eV": 0.75, "0 to 0.3 eV": 0.28, "0 to 1.5 eV": 0.055}, "shares_at_the_fermi_level_percent": {"I 5p": 92, "Mn 3d": 6, "Ca 3d": 1, "the rest": 1}, "states_at_the_fermi_level_per_eV_per_atom_of_its_element": {"Ca 3d": 0.063, "Mn 3d": 0.24, "I 5p": 0.86}}, "structure": {"cell": {"a": 7.359, "c": 10.533}, "sites": [["Rb", "1a", 0, 0, 0], ["Ca", "1b", 0, 0, 0.5], ["Mn", "2d", "1/3", "2/3", 0.2498], ["I", "2d", "1/3", "2/3", -0.0032], ["I", "6g", 0.0231, 0.345, 0.678]], "relaxed_in": "r²SCAN+U+rVV10 (U = 1.7 eV on Mn)", "starting_structure": "a calculated one from the Alexandria database"}, "ground_state": {"method": "r²SCAN+U+rVV10", "program": "our DFT code", "energy_above_hull_meV_per_atom": 112, "magnetic_order": "ferromagnetic"}, "notes_on_the_results": {"notes": ["Within 1.5 eV of the Fermi level the density of states, per eV and atom and averaged over about 0.1 eV, is highest (2.03) at −0.65 eV. It stays above half of that from −2.38 to −0.38 eV, which reaches beyond those 1.5 eV. Within 1.5 eV of the Fermi level it is lowest (0.000) at the upper end of that range.", "The remaining notes are on the crystal's structure and ground state.", "The electrons with a U may settle in several states, and this is the lowest that a search found in this cell.", "The ground state's Fermi level lies about 0.2 eV below a gap of about 3.2 eV, with 1 hole between them for every 12 atoms.", "The crystal comes out as a metal with its U, which suits insulators: a U favours moments, and an order of charges or orbitals that would open a gap can be missed."]}, "run_times": {"this_property": ["Our DFT code, r²SCAN+U+rVV10 single point with density of states, 2 runs (12 atoms, 144 k-points, 847-point k-mesh for the density of states, spin-polarised): 2.3 to 4.1 min each on 16 vCPUs (Intel Xeon).", "Of these, the runs added for the analysis of the shells (methods run: r²SCAN+U+rVV10) used 65 vCPU-minutes.", "Of these, the runs added for the analysis of the Fermi level (methods run: r²SCAN+U+rVV10) used 37 vCPU-minutes.", "A calculation may also rest on runs that weren't added for it."]}}